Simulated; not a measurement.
{"formula": "Rb3Li2HgF8", "space_group": "P-3m1", "property": "magnetic ground state among collinear orders", "method": {"name": "r²SCAN", "program": "dft", "known_error": "On oxides and halides that come out as metals without a U in our tests, it told rightly whether a magnet has a net moment or is an antiferromagnet in 25 of 44, and gave moments to 32 of 38 that have no magnetic order. Its competing phases and elements may have used any of our builds. Put on one zero, their energies agreed within 0.13 meV per atom in nine of ten, but about one magnetic run in fifty ended in another state."}, "notes": ["The moments are spins alone, and a site's is that within a sphere whose radius is about 0.4 of its atom's shortest bond.", "A label such as F1 counts that element's sites, in the structure's order.", "The values with spin–orbit coupling rest on a further run, with no atom moved and the spins started along c. All the others leave it out.", "Without a U, r²SCAN can turn an insulating oxide or halide with moments into a metal.", "r²SCAN can give a metal moments that are too large, or that the real one lacks, and can choose the wrong order."], "caution": "Some of these results are doubtful; see the notes after them.", "structure": {"cell": {"a": 5.95, "c": 7.766}, "sites": [["Rb", "1a", 0, 0, 0], ["Rb", "2d", "1/3", "2/3", 0.3368], ["Li", "2d", "1/3", "2/3", 0.7764], ["Hg", "1b", 0, 0, 0.5], ["F", "2d", "1/3", "2/3", 1], ["F", "6i", 0.1699, 0.8301, 0.6719]], "relaxed_in": "r²SCAN", "starting_structure": "a calculated one from the Alexandria database"}, "values": {"magnetic_order": "ferromagnetic", "kind_of_order_is_decided_in_this_method": true, "net_moment_μB_per_formula_unit": 1.0, "magnetisation_T": 0.049, "site_moments_μB": {"Hg": 0.22, "F1": 0.13, "F2": 0.08}, "spin_polarisation_at_fermi_level_percent": -100, "whole_band_gap_of_the_insulating_spin_eV": 4.82, "with_spin_orbit": {"sizes_of_spin_moments_μB": {"Hg": 0.22}, "net_spin_moment_μB_per_formula_unit": 0.98}, "without_it_on_the_same_k_points": {"sizes_of_spin_moments_μB": {"Hg": 0.22}, "net_spin_moment_μB_per_formula_unit": 1.0}, "list_of_orders": [{"order": "parallel spins", "energy_meV_per_magnetic_atom": 0}, {"order": "spins opposed in none of the Hg–Hg pairs at 5.95 Å and all at 7.77 Å", "energy_meV_per_magnetic_atom": 9.5}, {"order": "spins opposed in 1/3 of the Hg–Hg pairs at 5.95 Å and none at 7.77 Å", "energy_meV_per_magnetic_atom": 16.2}, {"order": "spins opposed in 2/3 of the Hg–Hg pairs at 5.95 Å and all at 7.77 Å", "energy_meV_per_magnetic_atom": 25}]}, "ground_state": {"method": "r²SCAN", "program": "dft", "energy_above_hull_meV_per_atom": 64}, "notes_on_the_results": {"notes": ["By their coarse meshes of k-points, the list's energies can be several meV off.", "The polarisation is averaged over about 0.1 eV, and is negative since it favours the minority spin.", "This is the lowest state found from eight collinear starts. The list's distances and energies, per Hg, are from rougher runs with fewer k-points, on the structure relaxed from parallel spins. With the full k-points, and relaxed only where that promised a gain, the best other state lies 9.1 meV per Hg higher. The list leaves out further states, from +32 up.", "The Hg ions lie on a symmetry axis and, by a rough count from the net moment, may have their d level partly filled. Uniform strains that split it led to no clearly lower state, but no run started from a Jahn–Teller distortion that alternates from ion to ion. So r²SCAN could have missed a gap that needs such a distortion, or an order of the orbitals or charges.", "The ground state's Fermi level lies less than 0.1 eV below a gap of about 4.4 eV, with 1 hole between them for every 14 atoms. It is a half-metal, with its gap in the majority spin."]}}